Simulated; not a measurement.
{"formula": "TlAgMgF6", "space_group": "P4_2nm", "property": "spin–orbit splittings at the band edges", "method": {"name": "r²SCAN with spin–orbit coupling", "program": "dft", "known_error": "In our tests on 11 semiconductors with no atom heavier than tellurium, r²SCAN's split-off energies were typically 5% under the measured ones (in Carrier and Wei, arXiv:cond-mat/0403409), while its gaps are usually too narrow, and its spin splittings have had only one test against measurement (Sakano et al., arXiv:1205.3005)."}, "notes": ["The bands, and so the gap, were made self-consistent with spin–orbit coupling, with no atom moved.", "Coordinates of k are in the reciprocal axes of the conventional cell.", "The remaining notes are on the crystal's structure and ground state.", "r²SCAN puts Cu's and Ag's filled d levels too high, so such a compound's gap is typically 1 to 2 eV too narrow, and can close."], "caution": "Some of these results are doubtful; see the notes after them.", "values": {"r²SCAN_gap_without_the_coupling_eV": 0.79, "r²SCAN_gap_with_the_coupling_eV": 0.75, "valence_top_at": "near k = (0.5, 0.04, 0.46)", "conduction_bottom_at": "Γ", "valence_spin_splitting_meV": 9, "valence_spin_splitting_coefficient_α_eV_Å": 0.12, "conduction_spin_splitting_meV": 0, "conduction_spin_splitting_coefficient_α_eV_Å": "under 0.05"}, "structure": {"cell": {"a": 5.084, "c": 10.063}, "sites": [["Tl", "2a", 0, 0, 0], ["Ag", "2a", 0, 0, 0.3299], ["Mg", "2a", 0, 0, 0.663], ["F", "4c", 0.1748, 0.1748, 0.8204], ["F", "4c", 0.2004, 0.2004, 0.5248], ["F", "4c", 0.2243, 0.2243, 0.1464]], "relaxed_in": "r²SCAN", "starting_structure": "a calculated one from the Alexandria database"}, "ground_state": {"method": "r²SCAN", "program": "dft", "energy_above_hull_meV_per_atom": 47, "magnetic_order": "none"}, "notes_on_the_results": {"notes": ["r²SCAN's gap with the coupling, 0.75 eV, is well under HSE06's with spin–orbit coupling, 2.14, which can make the spin splittings many times too large.", "Without the coupling, neither edge is a threefold level that lies clear of the other bands, so no split-off energy is given.", "Spins at the valence edge: the band's two branches lie 9.0 meV apart. The edge lies 0.058 Å⁻¹ from R, where time reversal makes them meet, and 1.0 meV higher than the band there. Near R they part by 2αk, with a linear coefficient α of 0.12 eV Å along [0 1 0] and next to nothing across it. The spins keep mostly to one axis, along [1 0 0]. Their component along it makes up 100% of their squared length, with each direction of k weighted by its splitting squared. The points that are equivalent to it, or nearly, have other axes, and over them all the share is 50%. Rashba's pattern makes up 50% of the spins' squared length, with the same weights.", "Spins at the conduction edge: the band's two branches lie within 1 meV of each other. Near Γ they have no splitting that is linear in k, or one with a coefficient under 0.05 eV Å."]}, "run_times": {"this_property": ["r²SCAN+SOC single point with band energies (18 atoms, 64 k-points, with a search for the band edges over many further k-points): 93 s on 16 vCPUs (Intel Xeon)."]}}